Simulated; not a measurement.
{"formula": "ScCoCuGa", "space_group": "F-43m", "property": "optical response and colour of a metal", "method": {"name": "r²SCAN", "program": "dft", "known_error": "In our tests on 21 metals, its reflectance near 633 nm missed the measured one by 4 percentage points in the median, but by 19 to 28 in copper, TiN and AuAl₂, and in an earlier test by 38 in VN."}, "notes": ["The spectrum is that of independent particles, without local fields or spin–orbit coupling. The free electrons' damping isn't calculated, but taken as 0.1 eV. The transitions between bands are smeared by 0.1 eV, and their lifetimes, which would smooth peaks and dips, are left out.", "A reflectance is a flat surface's at normal incidence, and the colour is that of its mirror reflection in daylight. They and ε are means over polarisations. The film is free-standing and has that mean ε, and the sunlight is AM1.5G. The sphere is far smaller than the wavelength, and a value for a range is a mean over photon energy.", "The lowest plasmon is taken as the first energy at which ε₁ rises through zero with an ε₂ under 2, or under 5 if that zero is sharp. The strongest peak of energy loss can lie far higher. Over 8 eV ε₁ often grazes zero, so the plasmon can be many eV wide, and another zero could have counted. Its energy hasn't been tested against measurement.", "The remaining notes are on the crystal's structure and ground state.", "r²SCAN puts the magnetic metals Cr, Fe and Co too low in energy beside many of their compounds, so one that has been made can seem unstable, most of all where that element is among its competing phases.", "r²SCAN can give a metal moments that are too large, or that the real one lacks, and can choose the wrong order."], "caution": "Some of these results are doubtful; see the notes after them.", "structure": {"cell": {"a": 6.107}, "sites": [["Sc", "4a", 0, 0, 0], ["Co", "4c", 0.25, 0.25, 0.25], ["Cu", "4d", 0.75, 0.75, 0.75], ["Ga", "4b", 0.5, 0.5, 0.5]], "relaxed_in": "r²SCAN", "starting_structure": "a calculated one from the Open Quantum Materials Database"}, "values": {"unscreened_plasma_energy_of_free_electrons_eV": 3.85, "lowest_plasmon_eV": 14.69, "interband_onset_eV": null, "reflectance_percent": {"450 nm": 43, "550 nm": 44, "633 nm": 49, "650 nm": 49}, "permittivity_at_633_nm": {"ε1": 1.0, "ε2": 15}, "interband_ε2": {"0.5 eV": 35, "0.75 eV": 61, "1 eV": 37, "1.25 eV": 27, "1.5 eV": 17, "2 eV": 15, "3 eV": 12, "5 eV": 13}, "colour_CIELAB": {"L*": 73, "a*": 5, "b*": 3, "C*": 6}, "sunlight_absorbed_by_an_opaque_piece_percent": 45, "daylight_through_a_10_nm_film_percent": 33, "width_of_hyperbolic_range_eV": null, "absorption_of_a_small_sphere_in_water_um2_per_um3": {"400 to 700 nm": 17, "700 to 1350 nm": 6.6}, "mean_interband_ε2_from_800_to_2500_nm": 37}, "ground_state": {"method": "r²SCAN", "program": "dft", "energy_above_hull_meV_per_atom": 72, "magnetic_order": "antiferromagnetic"}, "notes_on_the_results": {"notes": ["The free electrons' plasma energy is 3.85 eV (4.0 along c, 3.8 along b and 3.8 along a). The mean ε₁ first rises through zero at 0.55 eV, but with an ε₂ of 47 that is too damped to count as a plasmon. The lowest zero that is sharp, or has little loss, is the plasmon at 14.69 eV.", "Up to 8 eV, the mean ε₂ of the transitions between bands has local peaks of 64 at 0.8 eV and 14 at 4.5 eV. It is already over 1 at 0.3 eV, the lowest energy that is looked at, so no onset is given. A clear window, in which it stays under 1 just above the plasmon, is looked for only where the plasmon lies under 5 eV.", "At 633 nm, by axis, ε is −1.5 + 14i along a, −1.5 + 14i along b and 6.1 + 17i along c. Depending on the polarisation, the reflectance runs from 47 to 50%, a contrast of 4 points by the unrounded values.", "The absorption of a small sphere of it in water has no strong, clear peak between 0.5 and 5 eV, but rises to 41 μm² per μm³ by 5 eV. The sphere's plasmon needs ε₁ near −3.5 and a small ε₂.", "From 1.59 eV to 2.20 eV, ε₁ is negative for one polarisation and positive for another, and that is the widest of several such stretches. But to count as hyperbolic it has to be larger in size than ε₂ in both, and no such range is 0.05 eV wide. Within that stretch it comes nearest at 1.70 eV, where ε is −3.5 + 15i along a and 3.4 + 14i along c.", "r²SCAN puts the filled d bands of Cu too high, so any transitions from them begin too low, in a true metal by some tenths of an eV. These are the figures of the magnetic order that is given, and can change much with that order. The plasma energy and colour can be far off if the moments are false. Its magnetic order, with its orbitals, has less symmetry than the structure, and so adds to any difference between polarisations. Domains, or warmth, would average that part out.", "The order of its spins splits polarisations that the structure makes alike, so its contrast between polarisations and any hyperbolic range may owe something to that order, and aren't given as values."]}, "run_times": {"this_property": ["r²SCAN single point with independent-particle optics (8 atoms, 768 k-points, 384-point k-mesh for the optics, 118 bands, k·p interpolation between the k-points, spin-polarised): 1.9 min on 4 vCPUs (AMD EPYC)."]}}